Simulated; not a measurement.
{"formula": "IrPSeS3", "space_group": "C2/m", "property": "band gap", "method": {"name": "HSE06, without phonons or spin–orbit coupling, but for the values that name the coupling", "program": "dft", "known_error": "In our tests on nine compounds of Pd, Pt or Ir without moments, none an oxide, fluoride or chloride, HSE06 missed the measured gap by 0.3 eV on average, either way."}, "notes": ["In our tests on eight semiconductors of Ru or Ir, HSE06's gaps were 0.3 eV wider than measured on average, and r²SCAN's were the nearer in six.", "HSE06's band edges were sought on its k-mesh, at points where the ground state's bands lie at or near their edges, and where its own levels pointed to a narrower gap. So a place that symmetry doesn't fix is usually taken from those bands, and is only rough.", "The change that spin–orbit coupling makes to the gap is from HSE06 made self-consistent with it.", "Coordinates of k are in the reciprocal axes of the conventional cell."], "values": {"band_gap_eV": 2.35, "gap_type": "indirect", "valence_top_at": "near k = (0, 0.6, 0)", "conduction_bottom_at": "near k = (0.41, 0.52, −0.23)", "least_direct_gap_eV": 2.47, "least_direct_gap_at": "near k = (0.19, 0.56, −0.14)", "band_gap_with_spin_orbit_eV": 2.34, "least_direct_gap_with_spin_orbit_eV": 2.43}, "structure": {"cell": {"a": 11.474, "b": 7.393, "c": 5.896, "beta": 93.92}, "sites": [["Ir", "4g", 0, 0.2427, 0], ["P", "4i", 0.2068, 0, 0.8589], ["Se", "4i", 0.4001, 0, 0.7933], ["S", "4i", 0.1129, 0, 0.1641], ["S", "8j", 0.1431, 0.2364, 0.7251]], "relaxed_in": "r²SCAN+rVV10", "starting_structure": "a calculated one from the Open Quantum Materials Database"}, "ground_state": {"method": "r²SCAN+rVV10", "program": "dft", "energy_above_hull_meV_per_atom": 97, "band_gap_eV": 1.54, "band_gap_with_spin_orbit_eV": 1.53, "magnetic_order": "none"}, "run_times": {"this_property": ["HSE06 single point with band energies, 2 runs (12 atoms): 14 s (18 k-points, bands at 3 k-points) and 16 s (36 k-points, bands at 10 k-points) on 16 vCPUs (AMD EPYC).", "HSE06+SOC single point with band energies (12 atoms, 18 k-points, bands at 3 k-points): 59 s on 16 vCPUs (AMD EPYC).", "Together these used 24 vCPU-minutes."]}}